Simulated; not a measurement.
{"formula": "Zr3BSe2", "space_group": "Fddd", "property": "relaxed structure and formation energy", "method": {"name": "r²SCAN", "program": "dft", "known_error": "On compounds other than oxides and halides in our tests, it missed measured formation enthalpies by 0.06 eV per atom and volumes by 1.6% on average. Its competing phases and elements may have used any of our builds. Put on one zero, their energies agreed within 0.13 meV per atom in nine of ten, but about one magnetic run in fifty ended in another state."}, "notes": ["A learned potential took the relaxation's first steps, and DFT finished it. No distortion of lower symmetry was looked for, except any that an order of spins or orbitals brings, so the crystal may be unstable against one.", "The hull is built from a list of measured and predicted phases of these elements, in the same method. Most of those were relaxed by a learned potential and then loosely by DFT, which in a few left the potential's cell as it was.", "In our tests the cohesive energies of 22 transition metals missed by 0.4 eV per atom on average, and a compound carries its elements' errors in proportion.", "The states at the Fermi level are averaged over about 0.1 eV.", "A label such as Zr1 counts that element's sites, in the structure's order.", "Our list of phases has no other structure of this formula, so none was compared."], "values": {"formation_energy_eV_per_atom": -1.298, "energy_above_hull_meV_per_atom": 56, "cohesive_energy_eV_per_atom": 6.02, "band_gap_eV": 0.0, "states_at_fermi_level_per_eV_per_atom": 0.26, "unenhanced_sommerfeld_coefficient_mJ_per_K2_per_mol_of_atoms": 0.62, "density_g_per_cm3": 6.53, "volume_Å3_per_atom": 18.74, "magnetic_order": "none", "dimensions_of_bonding": 3, "is_polar": false, "nearest_neighbours_Å": {"Zr–B": 2.4, "Zr–Se": 2.68}, "neighbours": {"Zr1": "2 B at 2.41 Å (101° apart), 4 Se (2 at 2.68 and 2 at 2.89 Å) and 7 Zr (1 at 3.06 and 6 at 3.44 to 3.60 Å) [ZrB₂Se₄ octahedron, angles 75 to 101°]", "Zr2": "2 B at 2.40 and 2.43 Å (102° apart), 4 Se at 2.73 to 2.91 Å and 7 Zr (1 at 3.05 and 6 at 3.44 to 3.60 Å) [ZrB₂Se₄ octahedron, angles 79 to 102°]", "B": "6 Zr (2 at 2.40, 2 at 2.41 and 2 at 2.43 Å)", "Se1": "6 Zr (2 at 2.68, 2 at 2.77 and 2 at 2.86 Å)", "Se2": "6 Zr (2 at 2.73, 2 at 2.89 and 2 at 2.91 Å)"}, "lowest_mixture_of_other_formulas": [{"formula": "Zr4BSe3", "space_group": "P6_3/mmc", "share_of_atoms": 0.667, "formation_energy_eV_per_atom": -1.41, "structure_is_from": "our own calculations"}, {"formula": "Zr2BSe", "space_group": "P6_3/mmc", "share_of_atoms": 0.333, "formation_energy_eV_per_atom": -1.245, "structure_is_from": "our own calculations"}], "energy_above_that_mixture_meV_per_atom": 56}, "structure": {"origin_choice": 2, "cell": {"a": 7.632, "b": 10.615, "c": 22.206}, "sites": [["Zr", "16e", 0.3256, 0.125, 0.125], ["Zr", "32h", 0.1015, 0.3524, 0.217], ["B", "16g", 0.125, 0.125, 0.0413], ["Se", "16g", 0.125, 0.125, 0.3797], ["Se", "16g", 0.125, 0.125, 0.5455]], "relaxed_in": "r²SCAN", "before_relaxation": {"source": "a calculated one from the Alexandria database", "space_group": "Fddd", "origin_choice": 2, "cell": {"a": 7.679, "b": 10.639, "c": 22.209}, "sites": [["Zr", "16e", 0.3251, 0.125, 0.125], ["Zr", "32h", 0.1016, 0.3528, 0.2168], ["B", "16g", 0.125, 0.125, 0.0413], ["Se", "16g", 0.125, 0.125, 0.38], ["Se", "16g", 0.125, 0.125, 0.546]]}}, "notes_on_the_results": {"notes": ["Through its 4 Se, each Zr shares edges with 5 Zr, and corners with 10 Zr (Zr–Se–Zr 78 to 176°). That count leaves out B.", "The formation energy is relative to ω-Zr (lower in r²SCAN than its usual form), α-rhombohedral B and trigonal Se.", "No lower state came from starting with parallel spins."]}, "run_times": {"relaxation_and_ground_state": ["The learned potential PET-MAD, first guess at the structure, which DFT may not use (24 atoms): 22 s on 4 vCPUs (AMD EPYC).", "r²SCAN single point (24 atoms, 25 k-points, spin-polarised): 40 s on 4 vCPUs (Intel Xeon).", "r²SCAN single point, 4 runs (24 atoms): from 5 s (96 k-points, light settings) to 28 s (240 k-points) on 16 vCPUs, summing to 72 s.", "r²SCAN relaxation (24 atoms, 96 k-points, 5 steps): 18 s on 16 vCPUs (Intel Xeon).", "r²SCAN single point with band energies (24 atoms, 96 k-points, bands at 120 k-points): 19 s on 16 vCPUs (AMD EPYC).", "Together these used 33 vCPU-minutes."]}}